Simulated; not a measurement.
{"material": "amorphous SiO₂/largely crystalline HfO₂ with an oxide layer of 50% Ca and 50% U", "family": "dipole layers between amorphous silica and largely crystalline hafnia", "design": {"dopant": "U", "codopant": "Ca", "share": 50}, "added_cations_1e14_per_cm2": {"Ca": 3.63, "U": 3.63}, "method": "Learned potentials made this structure. NEP89 quenched the two films, and PET-MAD relaxed them, and then, with every mass set to 25 u, melted the middle of the stack at 5000 K, held it at 3200 K for 4.5 ps, cooled it to 1400 K in 9 ps and then to 100 K, and relaxed it. r²SCAN at 500 eV (PAW, Γ point, dipole correction) then relaxed it for up to 12 steps, towards 0.12 eV/Å. Atoms tagged 0 stayed where the potentials put them, and those tagged 2 moved as one body. The undoped stacks' and crystalline oxides' values were calculated beforehand in the DFT code, with the same PAW files. A threshold shift is the vacuum step of a blank, which is the same stack with a layer of HfO₂, less this stack's.", "check_against_measurements": "This method missed its check: for six elements, differences between mean shifts were 0.32 V off, where 0.25 was allowed and predicting no change gives 0.44. That supports a large change's direction, and not its size. The other quantities are unchecked. No measured shift was compared for Ca. No measured shift was compared for U.", "limits": "There is no silicon channel, gate metal or fixed charge, and the layer was put at the interface by hand. The potentials have no explicit long-range electrostatics. PET-MAD's energies favour large dipoles more than r²SCAN's do, so it probably exaggerates differences between layers. The slab's free faces can set its gap. The melt's height is fixed by an assumed volume for each oxide, which the added thickness mostly repeats.", "note": "This is one small glass. Its step scatters from glass to glass by 0.6 to 1.2 V, depending on the layer, so only the mean of many is a prediction. A state's shares are as the DFT code divides it among the atoms, and another division would give other shares.", "zero_of_the_shifts": "The blank only adds HfO₂ to HfO₂, which should shift nothing, yet its vacuum step lies 0.26 ± 0.05 V from that of the stack with no layer, for an unknown cause. So the zero of these shifts is unsure by about that much, and those from the blank were mostly more negative than the measured ones.", "threshold_shift_of_all_cells_V": {"mean": -0.321, "standard_error": 0.074, "cells": 124, "mean_from_the_stack_with_no_layer": -0.041}, "left_out_of_the_mean_because": "the gap was under 0.2 eV", "r2SCAN": {"vacuum_step_hafnia_less_silica_eV": -1.297, "slab_gap_eV": 0.02, "highest_filled_state_shares": {"O": 0.08, "Si": 0.0, "Hf": 0.01, "U": 0.91, "Ca": 0.0}, "lowest_empty_state_shares": {"O": 0.1, "Si": 0.0, "Hf": 0.0, "U": 0.9, "Ca": 0.0}, "threshold_shift_V": -0.069, "largest_force_left_eV_per_angstrom": 0.051, "dopants": {"Ca": {"effective_coordination_number": 4.74, "oxygen_bond_angstrom": 2.329, "share_of_its_oxygens_on_Si": 0.74, "share_of_its_oxygens_on_Hf": 0.16}, "U": {"effective_coordination_number": 4.22, "oxygen_bond_angstrom": 2.033, "share_of_its_oxygens_on_Si": 0.12, "share_of_its_oxygens_on_Hf": 0.65}}, "Si_O_Si_bridges": 41, "oxygens_on_one_Si": 15, "O_O_bonds": 1}, "structure_from_the_learned_potentials": {"cell_angstrom": [10.5, 10.5, 30.0], "elements": "O O O O O Si Si O Si Si Si Si O O O O O O Si O O O Si O Si Si O Si Si O O O O O O Si O O O O Si O O O O Si Si Si O O O Si Si Si O O O O O O O Si O O O Si O O Si Si O O Hf O O O Hf Hf O O O O Hf O O Hf O O Hf O Hf O O O Hf O O O O O Hf Hf O O O O O O O Hf O O O O O O O Hf Hf Hf Hf O O O O O Hf O O Hf Hf O O Hf Hf O O Hf Hf O Hf Hf O O O O U Ca O O O O O O O O O O Ca O O O U O Ca U Ca U", "tags": "000111011101001011000011101100111010001100010100101011000010011110001111122112112121112111222211122221122222211211121122211122222212112112111221111111111111111111111111", "positions_angstrom": [[0.65, 7.372, 8.901], [7.923, 1.244, 9.129], [8.606, 9.774, 6.116], [3.694, 1.093, 14.377], [2.894, 0.466, 11.362], [7.616, 7.261, 10.22], [7.054, 9.508, 6.559], [7.564, 6.106, 11.441], [7.947, 2.854, 9.492], [6.631, 5.92, 12.787], [3.577, 5.791, 7.491], [4.674, 8.449, 13.228], [9.646, 9.429, 8.424], [1.666, 3.479, 5.564], [6.892, 8.58, 10.631], [0.365, 2.667, 7.662], [8.695, 1.357, 12.746], [10.058, 3.501, 13.006], [6.63, 6.561, 7.294], [2.725, 1.775, 7.186], [2.504, 6.864, 6.892], [7.392, 6.573, 8.739], [4.384, 0.015, 15.358], [0.552, 1.472, 11.512], [5.306, 3.696, 11.202], [6.426, 0.661, 8.867], [5.394, 0.48, 10.102], [9.666, 2.35, 11.93], [10.016, 9.482, 6.856], [9.395, 3.806, 5.792], [9.16, 3.072, 10.558], [9.251, 7.593, 10.456], [5.144, 5.084, 18.906], [0.58, 0.2, 6.673], [3.633, 3.768, 10.967], [1.262, 1.297, 7.676], [8.175, 3.65, 8.105], [7.003, 2.709, 5.865], [6.554, 3.109, 10.279], [0.855, 6.866, 13.724], [0.353, 3.848, 6.516], [1.536, 0.612, 9.104], [5.041, 6.431, 7.583], [4.741, 9.048, 14.716], [3.737, 4.37, 6.746], [0.194, 4.505, 17.462], [5.783, 1.675, 6.175], [3.136, 2.977, 6.18], [5.034, 2.08, 12.071], [4.432, 2.27, 5.448], [10.307, 5.401, 18.794], [7.929, 3.869, 6.518], [3.223, 5.301, 10.522], [1.401, 0.35, 10.664], [6.676, 9.743, 8.132], [6.801, 7.912, 6.389], [5.627, 1.62, 7.809], [6.175, 0.134, 5.733], [4.58, 6.192, 10.846], [0.434, 5.36, 7.132], [0.163, 8.031, 6.439], [10.289, 8.514, 9.62], [0.623, 9.416, 10.719], [5.798, 4.479, 12.647], [3.234, 7.822, 12.894], [0.928, 6.899, 7.345], [2.892, 5.455, 8.923], [7.207, 5.324, 6.408], [4.551, 0.629, 11.465], [2.344, 6.468, 13.208], [2.107, 5.802, 11.653], [3.162, 5.478, 14.24], [2.949, 8.828, 17.926], [1.465, 0.183, 22.54], [10.21, 8.288, 24.55], [4.14, 9.506, 19.357], [5.915, 3.252, 18.307], [3.213, 1.599, 23.023], [7.758, 5.737, 13.95], [2.461, 4.216, 20.074], [6.714, 0.229, 24.494], [10.439, 2.962, 17.982], [10.211, 6.848, 23.026], [0.401, 2.141, 15.27], [8.666, 7.626, 15.863], [8.494, 5.83, 20.004], [4.961, 7.962, 22.736], [6.378, 9.278, 20.439], [1.477, 5.901, 20.315], [1.44, 10.128, 18.733], [4.962, 9.436, 24.125], [8.473, 5.434, 22.54], [3.212, 0.23, 24.496], [8.459, 7.96, 22.738], [5.063, 0.606, 20.239], [7.538, 6.13, 18.111], [4.347, 7.284, 18.128], [6.708, 8.288, 24.552], [4.962, 2.714, 22.733], [6.713, 5.478, 24.495], [4.962, 4.185, 24.123], [9.005, 2.343, 19.162], [7.877, 3.894, 19.688], [10.215, 5.479, 24.5], [3.212, 5.48, 24.498], [3.213, 8.29, 24.55], [8.473, 0.182, 22.54], [1.464, 5.432, 22.541], [10.214, 0.228, 24.498], [7.766, 5.94, 16.034], [9.495, 4.694, 16.289], [8.462, 2.711, 22.738], [3.158, 1.2, 20.886], [10.325, 9.547, 20.642], [3.293, 6.527, 20.928], [1.461, 7.961, 22.739], [3.487, 10.192, 16.639], [4.3, 4.652, 20.605], [3.21, 6.85, 23.025], [6.71, 6.849, 23.026], [1.462, 9.435, 24.125], [9.05, 8.567, 13.328], [6.707, 6.557, 20.752], [5.716, 6.057, 15.949], [4.967, 0.186, 22.54], [10.214, 3.038, 24.547], [8.462, 9.434, 24.125], [6.71, 3.04, 24.549], [1.465, 2.711, 22.736], [1.464, 4.184, 24.125], [8.236, 9.968, 20.626], [3.214, 3.039, 24.549], [10.251, 1.742, 20.738], [1.316, 0.511, 20.482], [6.711, 1.601, 23.024], [2.824, 7.295, 16.286], [4.681, 3.705, 16.655], [8.465, 4.184, 24.124], [7.181, 0.394, 17.091], [10.161, 6.578, 20.958], [10.433, 8.621, 18.819], [10.213, 1.598, 23.023], [4.963, 5.435, 22.539], [8.518, 8.086, 19.446], [7.425, 3.189, 14.869], [5.831, 0.745, 15.637], [9.126, 2.512, 15.069], [1.749, 1.434, 13.606], [1.544, 7.509, 19.011], [5.705, 1.162, 18.355], [7.003, 1.194, 20.873], [8.635, 0.312, 18.795], [0.888, 9.958, 14.172], [7.712, 2.451, 17.458], [5.454, 5.152, 10.2], [5.028, 2.824, 20.048], [8.679, 0.445, 15.681], [0.335, 8.805, 16.817], [5.217, 2.783, 14.396], [5.829, 7.314, 13.09], [5.05, 9.826, 12.352], [6.605, 8.995, 17.54], [10.127, 8.749, 14.914], [1.717, 4.826, 17.006], [9.739, 5.911, 12.459], [3.735, 5.626, 16.428], [7.556, 9.853, 12.247], [6.114, 7.718, 18.997]]}, "structure_after_r2SCAN": {"cell_angstrom": [10.5, 10.5, 30.0], "elements": "O O O O O Si Si O Si Si Si Si O O O O O O Si O O O Si O Si Si O Si Si O O O O O O Si O O O O Si O O O O Si Si Si O O O Si Si Si O O O O O O O Si O O O Si O O Si Si O O Hf O O O Hf Hf O O O O Hf O O Hf O O Hf O Hf O O O Hf O O O O O Hf Hf O O O O O O O Hf O O O O O O O Hf Hf Hf Hf O O O O O Hf O O Hf Hf O O Hf Hf O O Hf Hf O Hf Hf O O O O U Ca O O O O O O O O O O Ca O O O U O Ca U Ca U", "tags": "000111011101001011000011101100111010001100010100101011000010011110001111122112112121112111222211122221122222211211121122211122222212112112111221111111111111111111111111", "positions_angstrom": [[0.65, 7.372, 8.901], [7.923, 1.244, 9.129], [8.606, 9.774, 6.116], [3.722, 1.031, 14.158], [2.894, 0.434, 11.333], [7.625, 7.279, 10.199], [7.054, 9.508, 6.559], [7.55, 6.069, 11.333], [7.953, 2.852, 9.481], [6.653, 5.88, 12.691], [3.577, 5.791, 7.491], [4.681, 8.382, 13.121], [9.646, 9.429, 8.424], [1.666, 3.479, 5.564], [6.931, 8.612, 10.613], [0.365, 2.667, 7.662], [8.662, 1.373, 12.611], [10.127, 3.462, 12.949], [6.63, 6.561, 7.294], [2.725, 1.775, 7.186], [2.504, 6.864, 6.892], [7.392, 6.573, 8.739], [4.415, -0.017, 15.166], [0.562, 1.466, 11.462], [5.296, 3.662, 11.146], [6.426, 0.661, 8.867], [5.366, 0.454, 10.058], [9.689, 2.35, 11.859], [10.016, 9.482, 6.856], [9.395, 3.806, 5.792], [9.186, 3.111, 10.505], [9.258, 7.57, 10.425], [5.186, 4.956, 18.601], [0.58, 0.2, 6.673], [3.62, 3.74, 10.933], [1.262, 1.297, 7.676], [8.175, 3.65, 8.105], [7.003, 2.709, 5.865], [6.549, 3.087, 10.233], [0.854, 6.85, 13.634], [0.353, 3.848, 6.516], [1.536, 0.612, 9.104], [5.041, 6.431, 7.583], [4.749, 8.98, 14.603], [3.737, 4.37, 6.746], [0.21, 4.397, 17.24], [5.783, 1.675, 6.175], [3.136, 2.977, 6.18], [5.044, 2.058, 11.988], [4.432, 2.27, 5.448], [10.327, 5.355, 18.524], [7.929, 3.869, 6.518], [3.202, 5.272, 10.506], [1.406, 0.324, 10.658], [6.676, 9.743, 8.132], [6.801, 7.912, 6.389], [5.627, 1.62, 7.809], [6.175, 0.134, 5.733], [4.576, 6.15, 10.796], [0.434, 5.36, 7.132], [0.163, 8.031, 6.439], [10.289, 8.509, 9.618], [0.632, 9.394, 10.707], [5.813, 4.449, 12.568], [3.244, 7.759, 12.778], [0.928, 6.899, 7.345], [2.892, 5.455, 8.923], [7.207, 5.324, 6.408], [4.538, 0.596, 11.432], [2.334, 6.429, 13.123], [2.056, 5.772, 11.576], [3.16, 5.367, 14.06], [2.92, 8.715, 17.568], [1.5, 0.063, 22.226], [10.244, 8.168, 24.237], [4.159, 9.355, 19.04], [5.892, 3.088, 17.969], [3.247, 1.48, 22.71], [7.84, 5.706, 13.783], [2.507, 4.104, 19.75], [6.749, 0.11, 24.181], [10.441, 2.886, 17.837], [10.245, 6.728, 22.713], [0.336, 2.011, 15.235], [8.784, 7.549, 15.732], [8.522, 5.724, 19.755], [4.996, 7.843, 22.423], [6.395, 9.182, 20.171], [1.524, 5.786, 20.01], [1.458, 9.999, 18.465], [4.997, 9.316, 23.812], [8.508, 5.314, 22.227], [3.246, 0.111, 24.183], [8.493, 7.84, 22.425], [5.083, 0.446, 19.916], [7.569, 5.999, 17.893], [4.263, 7.127, 17.838], [6.743, 8.169, 24.239], [4.996, 2.594, 22.42], [6.748, 5.359, 24.182], [4.997, 4.066, 23.81], [8.974, 2.211, 18.939], [7.954, 3.798, 19.481], [10.249, 5.36, 24.187], [3.247, 5.361, 24.184], [3.247, 8.171, 24.237], [8.508, 0.063, 22.227], [1.499, 5.313, 22.228], [10.249, 0.108, 24.184], [7.805, 5.87, 15.858], [9.507, 4.572, 16.076], [8.497, 2.592, 22.424], [3.188, 1.061, 20.587], [10.364, 9.415, 20.358], [3.338, 6.404, 20.624], [1.496, 7.841, 22.426], [3.507, 10.215, 16.447], [4.35, 4.515, 20.289], [3.245, 6.731, 22.712], [6.744, 6.73, 22.713], [1.497, 9.316, 23.812], [9.053, 8.522, 13.184], [6.726, 6.434, 20.504], [5.779, 5.93, 15.722], [5.001, 0.067, 22.226], [10.248, 2.919, 24.234], [8.497, 9.315, 23.812], [6.745, 2.92, 24.236], [1.499, 2.591, 22.423], [1.499, 4.065, 23.812], [8.269, 9.829, 20.318], [3.249, 2.919, 24.236], [10.26, 1.603, 20.471], [1.34, 0.397, 20.175], [6.746, 1.482, 22.711], [2.827, 7.257, 15.947], [4.678, 3.535, 16.406], [8.5, 4.065, 23.811], [7.221, 0.19, 16.831], [10.214, 6.497, 20.663], [10.458, 8.468, 18.554], [10.248, 1.478, 22.71], [4.998, 5.316, 22.226], [8.536, 7.967, 19.174], [7.418, 3.188, 14.717], [5.892, 0.678, 15.372], [9.088, 2.444, 14.96], [1.735, 1.497, 13.569], [1.592, 7.394, 18.74], [5.73, 1.0, 18.054], [7.075, 1.103, 20.529], [8.677, 0.152, 18.492], [0.874, 9.952, 13.928], [7.743, 2.306, 17.206], [5.432, 5.115, 10.137], [5.028, 2.681, 19.731], [8.701, 0.212, 15.429], [0.534, 8.722, 16.579], [5.23, 2.756, 14.261], [5.849, 7.264, 12.994], [5.045, 9.768, 12.261], [6.588, 8.83, 17.231], [10.16, 8.735, 14.739], [1.715, 4.721, 16.767], [9.769, 5.865, 12.352], [3.742, 5.561, 16.222], [7.531, 9.885, 12.271], [6.071, 7.585, 18.735]]}, "run_times": ["melt and quench of 2 cells with the learned potential PET-MAD, 64 runs (168 atoms): 3,967 to 7,503 s each on 4 vCPUs (AMD EPYC).", "r²SCAN relaxation, 128 runs (168 atoms): 435 to 2,648 s each on 16 vCPUs (AMD EPYC, Intel Xeon).", "HSE06 single point, 4 runs (168 atoms): 721 to 2,052 s each on 16 vCPUs (AMD EPYC, Intel Xeon)."]}